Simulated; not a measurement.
{"pair": "Mg–Ca", "atomic_numbers": [12, 20], "series": ["Short-range repulsion between Mg and another atom", "Short-range repulsion between Ca and another atom"], "about": "The energy of two neutral atoms as they're pushed together, over that of the separate atoms in the same method. It sets how an ion scatters and slows in plasma etching, sputtering and implantation. Each value is that of the lowest electronic state found with the nuclei at rest. A real collision can be too fast to stay in that state, and can eject electrons, and in a solid the neighbours change the last few eV.", "method": "All-electron calculations in PySCF, spin-unrestricted, with scalar relativity (spin-free X2C), Gaussian nuclei, density fitting and no spin–orbit coupling. The basis is Dyall's uncontracted all-electron triple-zeta one, to which we added even-tempered diffuse functions, and d and f functions in its gaps. It has no counterpoise correction. Of the functionals, r²SCAN is the main one, and only ωB97M-V has a term for dispersion.", "search": "At each distance r²SCAN searched the spins and the numbers of filled σ, π, δ and φ orbitals, in the like double-zeta basis, with real orbitals and the symmetry C2v. It moved one electron at a time, tried the neighbouring distances' configurations and orbitals, and tried opposite spins on the two atoms. The other methods ranked up to twelve of its configurations within 2 eV of its lowest, in that basis. Its own lowest few and each of theirs were then run in the triple-zeta basis, where each method gives its lowest. They all start from r²SCAN's orbitals, so they can miss a state that it puts higher or lacks, as where Hartree–Fock would part the two spins further, or slide into another of the same symmetry. No solution's stability was tested, so one may be a saddle point, and too high. For each free atom, up to eight within 2 eV were run in every method. A d-block atom was also run from every high-spin filling of its s and d orbitals, and of their hybrids. Under about 100 eV, Hartree–Fock then made a like search of its own for the pair, and gives the lower of its two results. MP2 and CCSD(T) weren't run on that search's states.", "correlated_methods": "CCSD(T) is unrestricted MP2 in the triple-zeta basis, plus the difference between CCSD(T) and MP2 in the double-zeta one, without its highest empty orbitals. For the pair it's the lowest over the configurations that are lowest in r²SCAN, ωB97M-V or MP2. A run with an amplitude over 0.6 has broken down, and isn't counted, for the pair or for an atom. CCSD(T) also needs the same Hartree–Fock determinant in both bases. So under 100 eV it isn't given where a jump in the difference between their MP2 correlation energies suggests otherwise, as at about 0.2% of points. MP2 and CCSD(T) correlate all 32 electrons.", "formulas": "ZBL, Kr–C and Molière aren't calculations of this pair. They're the general screened Coulomb formulas that simulators of sputtering and implantation use, with the last two on Firsov's screening length, as in SDTrimSP's manual (Mutzke et al., report IPP 2019-02).", "numerical_checks": "A sample of 89 pairs was searched again, about twice as widely. Atoms with open d shells are the hardest to search, and there is one such atom in 39 of those pairs, and two in 14. Of the sample's 1845 distances, the second search was over 0.05 eV lower at 5 (at worst by 0.08 eV, for Mg–La at 2.2 Å, or 4% of its energy of 2.11 eV), and the first at 4 (at worst by 0.12 eV, for Br–Zr at 2 Å, or 7.1% of its energy of -1.67 eV). At 24 test geometries of 12 pairs, a much finer grid, exact integrals on the same density, and dropping fewer nearly dependent functions each moved r²SCAN's repulsion by at most 0.004 eV, and at most 0.7%.", "lab_check": "This sort of pair hasn't been checked against measurements, which we have only for pairs of noble gases. Pairs of noble gases missed our check against 26 curves of 14 pairs, which were fitted to the scattering of fast beams between 1954 and 1974, and mostly come from one review (Leonas, Sov. Phys. Usp. 15, 266 (1973)). At the middles of those curves, from 0.4 to 78 eV, r²SCAN's closest approach is off by a mean 5.4% (the mark was 5%, the signed mean is +3.7% and the worst 13%), CCSD(T)'s by 5.4% and the ZBL formula's by 9.7%. In its changes between pairs, of a mean 0.61 Å, r²SCAN is off by 21% (the mark was a third), with the right sign in 219 of the 222 over 0.1 Å.", "doubts": ["Some of these results are doubtful; see the notes after them."], "free_atoms_in_r²SCAN": {"Mg": {"spin": 0, "highest_filled_level_eV": -4.82}, "Ca": {"spin": 0, "highest_filled_level_eV": -3.83}}, "energies_eV": [{"distance_Å": 0.125, "r²SCAN": 11913.5, "LDA": 11898.4, "PBE0": 11912.9, "ωB97M-V": 11917.3, "Hartree–Fock": 11927.0, "MP2": 11917.4, "CCSD(T)": 11918.7, "ZBL": 11481.9, "Kr–C": 11803.3, "Molière": 11296.0}, {"distance_Å": 0.15, "r²SCAN": 8688.2, "LDA": 8674.0, "PBE0": 8687.5, "ωB97M-V": 8691.9, "Hartree–Fock": 8700.2, "MP2": 8692.0, "CCSD(T)": 8693.0, "ZBL": 8346.3, "Kr–C": 8609.0, "Molière": 8251.4}, {"distance_Å": 0.2, "r²SCAN": 5009.6, "LDA": 4997.3, "PBE0": 5008.8, "ωB97M-V": 5012.6, "Hartree–Fock": 5019.4, "MP2": 5012.3, "CCSD(T)": 5013.4, "ZBL": 4844.7, "Kr–C": 5056.7, "Molière": 4871.4}, {"distance_Å": 0.25, "r²SCAN": 3141.7, "LDA": 3130.8, "PBE0": 3140.9, "ωB97M-V": 3143.9, "Hartree–Fock": 3150.5, "MP2": 3142.8, "CCSD(T)": 3144.1, "ZBL": 3051.5, "Kr–C": 3236.6, "Molière": 3154.0}, {"distance_Å": 0.3, "r²SCAN": 2122.0, "LDA": 2112.0, "PBE0": 2121.2, "ωB97M-V": 2123.9, "Hartree–Fock": 2130.1, "MP2": 2123.1, "CCSD(T)": 2124.2, "ZBL": 2029.9, "Kr–C": 2190.1, "Molière": 2175.3}, {"distance_Å": 0.35, "r²SCAN": 1525.0, "LDA": 1516.0, "PBE0": 1524.4, "ωB97M-V": 1526.7, "Hartree–Fock": 1533.3, "MP2": 1526.4, "CCSD(T)": 1527.4, "ZBL": 1405.7, "Kr–C": 1541.1, "Molière": 1570.2}, {"distance_Å": 0.4, "r²SCAN": 1119.7, "LDA": 1112.1, "PBE0": 1119.5, "ωB97M-V": 1121.3, "Hartree–Fock": 1128.8, "MP2": 1120.9, "CCSD(T)": 1122.0, "ZBL": 1004.4, "Kr–C": 1116.5, "Molière": 1172.0}, {"distance_Å": 0.45, "r²SCAN": 810.6, "LDA": 805.1, "PBE0": 810.6, "ωB97M-V": 812.4, "Hartree–Fock": 816.8, "MP2": 811.9, "CCSD(T)": 812.7, "ZBL": 736.1, "Kr–C": 827.7, "Molière": 897.2}, {"distance_Å": 0.5, "r²SCAN": 596.1, "LDA": 591.5, "PBE0": 596.1, "ωB97M-V": 597.5, "Hartree–Fock": 600.9, "MP2": 597.2, "CCSD(T)": 597.4, "ZBL": 550.9, "Kr–C": 625.3, "Molière": 700.0}, {"distance_Å": 0.6, "r²SCAN": 344.0, "LDA": 340.4, "PBE0": 344.1, "ωB97M-V": 345.2, "Hartree–Fock": 348.2, "MP2": 345.0, "CCSD(T)": 345.1, "ZBL": 324.3, "Kr–C": 373.3, "Molière": 444.1}, {"distance_Å": 0.7, "r²SCAN": 216.2, "LDA": 213.2, "PBE0": 216.4, "ωB97M-V": 217.3, "Hartree–Fock": 220.2, "MP2": 217.5, "CCSD(T)": 217.4, "ZBL": 201.0, "Kr–C": 233.7, "Molière": 292.6}, {"distance_Å": 0.8, "r²SCAN": 146.2, "LDA": 143.6, "PBE0": 146.4, "ωB97M-V": 147.2, "Hartree–Fock": 150.0, "MP2": 147.6, "CCSD(T)": 147.5, "ZBL": 129.4, "Kr–C": 151.8, "Molière": 197.6}, {"distance_Å": 0.9, "r²SCAN": 103.4, "LDA": 101.2, "PBE0": 103.7, "ωB97M-V": 104.4, "Hartree–Fock": 107.1, "MP2": 105.0, "CCSD(T)": 104.8, "ZBL": 85.83, "Kr–C": 101.6, "Molière": 135.9}, {"distance_Å": 1.0, "r²SCAN": 73.61, "LDA": 71.76, "PBE0": 73.95, "ωB97M-V": 74.69, "Hartree–Fock": 76.73, "MP2": 75.25, "CCSD(T)": 75.06, "ZBL": 58.27, "Kr–C": 69.6, "Molière": 94.73}, {"distance_Å": 1.1, "r²SCAN": 51.54, "LDA": 50.27, "PBE0": 51.99, "ωB97M-V": 52.77, "Hartree–Fock": 54.48, "MP2": 53.14, "CCSD(T)": 53.08, "ZBL": 40.35, "Kr–C": 48.58, "Molière": 66.72}, {"distance_Å": 1.2, "r²SCAN": 35.62, "LDA": 34.53, "PBE0": 36.09, "ωB97M-V": 36.83, "Hartree–Fock": 38.48, "MP2": 37.22, "CCSD(T)": 37.17, "ZBL": 28.4, "Kr–C": 34.43, "Molière": 47.4}, {"distance_Å": 1.3, "r²SCAN": 24.68, "LDA": 23.88, "PBE0": 25.2, "ωB97M-V": 25.89, "Hartree–Fock": 27.42, "MP2": 26.27, "CCSD(T)": 26.2, "ZBL": 20.29, "Kr–C": 24.7, "Molière": 33.91}, {"distance_Å": 1.4, "r²SCAN": 17.44, "LDA": 16.87, "PBE0": 17.99, "ωB97M-V": 18.65, "Hartree–Fock": 19.97, "MP2": 19.11, "CCSD(T)": 18.98, "ZBL": 14.69, "Kr–C": 17.9, "Molière": 24.4}, {"distance_Å": 1.5, "r²SCAN": 12.64, "LDA": 12.26, "PBE0": 13.22, "ωB97M-V": 13.85, "Hartree–Fock": 14.92, "MP2": 14.4, "CCSD(T)": 14.21, "ZBL": 10.77, "Kr–C": 13.08, "Molière": 17.65}, {"distance_Å": 1.6, "r²SCAN": 9.423, "LDA": 9.187, "PBE0": 10.01, "ωB97M-V": 10.63, "Hartree–Fock": 11.48, "MP2": 11.23, "CCSD(T)": 11.01, "ZBL": 7.982, "Kr–C": 9.618, "Molière": 12.83}, {"distance_Å": 1.8, "r²SCAN": 5.656, "LDA": 5.603, "PBE0": 6.229, "ωB97M-V": 6.87, "Hartree–Fock": 7.362, "MP2": 7.36, "CCSD(T)": 7.209, "ZBL": 4.523, "Kr–C": 5.287, "Molière": 6.851}, {"distance_Å": 2.0, "r²SCAN": 3.656, "LDA": 3.699, "PBE0": 4.188, "ωB97M-V": 4.843, "Hartree–Fock": 5.012, "MP2": 4.967, "CCSD(T)": 4.934, "ZBL": 2.658, "Kr–C": 2.954, "Molière": 3.704}, {"distance_Å": 2.2, "r²SCAN": 2.458, "LDA": 2.396, "PBE0": 2.795, "ωB97M-V": 3.338, "Hartree–Fock": 3.342, "MP2": 3.364, "CCSD(T)": 3.372, "ZBL": 1.612, "Kr–C": 1.67, "Molière": 2.023}, {"distance_Å": 2.4, "r²SCAN": 1.486, "LDA": 1.497, "PBE0": 1.802, "ωB97M-V": 2.278, "Hartree–Fock": 2.234, "MP2": 2.329, "CCSD(T)": 2.285, "ZBL": 1.003, "Kr–C": 0.954, "Molière": 1.114}, {"distance_Å": 2.6, "r²SCAN": 0.884, "LDA": 0.853, "PBE0": 1.207, "ωB97M-V": 1.389, "Hartree–Fock": 1.538, "MP2": 1.683, "CCSD(T)": 1.383, "ZBL": 0.638, "Kr–C": 0.548, "Molière": 0.618}, {"distance_Å": 2.8, "r²SCAN": 0.566, "LDA": 0.333, "PBE0": 0.628, "ωB97M-V": 0.813, "Hartree–Fock": 1.09, "MP2": 1.11, "CCSD(T)": 0.797, "ZBL": 0.414, "Kr–C": 0.318, "Molière": 0.345}, {"distance_Å": 3.0, "r²SCAN": 0.207, "LDA": 0.023, "PBE0": 0.261, "ωB97M-V": 0.45, "Hartree–Fock": 0.646, "MP2": 0.752, "CCSD(T)": 0.432, "ZBL": 0.272, "Kr–C": 0.185, "Molière": 0.193}, {"distance_Å": 3.25, "r²SCAN": -0.042, "LDA": -0.176, "PBE0": 0.008, "ωB97M-V": 0.185, "Hartree–Fock": 0.331, "MP2": 0.144, "CCSD(T)": 0.144, "ZBL": 0.163, "Kr–C": 0.095, "Molière": 0.094}, {"distance_Å": 3.5, "r²SCAN": -0.152, "LDA": -0.252, "PBE0": -0.108, "ωB97M-V": 0.045, "Hartree–Fock": 0.175, "MP2": 0.016, "CCSD(T)": 0.021, "ZBL": 0.099, "Kr–C": 0.049, "Molière": 0.046}], "closest_approach": {"about": "The turning point of a head-on collision with that energy in the centre-of-mass frame, by interpolating each method's energies.", "values": [{"energy_eV": 1, "distance_Å": {"r²SCAN": 2.551, "LDA": 2.55, "PBE0": 2.667, "ωB97M-V": 2.725, "Hartree–Fock": 2.838, "MP2": 2.859, "CCSD(T)": 2.72, "ZBL": 2.401, "Kr–C": 2.383, "Molière": 2.436}, "formulas'_errors_in_%_of_r²SCAN's_distance": {"ZBL": -5.8, "Kr–C": -6.6, "Molière": -4.5}, "of_the_methods_but_Hartree–Fock": {"spread_in_%_of_r²SCAN's_distance": 12.1, "against_ZBL": "all stop the atoms farther apart"}}, {"energy_eV": 3, "distance_Å": {"r²SCAN": 2.101, "LDA": 2.098, "PBE0": 2.166, "ωB97M-V": 2.258, "Hartree–Fock": 2.253, "MP2": 2.261, "CCSD(T)": 2.262, "ZBL": 1.953, "Kr–C": 1.995, "Molière": 2.069}, "formulas'_errors_in_%_of_r²SCAN's_distance": {"ZBL": -7.0, "Kr–C": -5.1, "Molière": -1.5}, "of_the_methods_but_Hartree–Fock": {"spread_in_%_of_r²SCAN's_distance": 7.8, "against_ZBL": "all stop the atoms farther apart"}}, {"energy_eV": 10, "distance_Å": {"r²SCAN": 1.579, "LDA": 1.569, "PBE0": 1.6, "ωB97M-V": 1.625, "Hartree–Fock": 1.658, "MP2": 1.652, "CCSD(T)": 1.642, "ZBL": 1.524, "Kr–C": 1.587, "Molière": 1.679}, "formulas'_errors_in_%_of_r²SCAN's_distance": {"ZBL": -3.5, "Kr–C": 0.5, "Molière": 6.3}, "of_the_methods_but_Hartree–Fock": {"spread_in_%_of_r²SCAN's_distance": 5.2, "against_ZBL": "all stop the atoms farther apart"}}, {"energy_eV": 30, "distance_Å": {"r²SCAN": 1.246, "LDA": 1.238, "PBE0": 1.251, "ωB97M-V": 1.258, "Hartree–Fock": 1.273, "MP2": 1.261, "CCSD(T)": 1.261, "ZBL": 1.184, "Kr–C": 1.241, "Molière": 1.337}, "formulas'_errors_in_%_of_r²SCAN's_distance": {"ZBL": -5.0, "Kr–C": -0.4, "Molière": 7.3}, "of_the_methods_but_Hartree–Fock": {"spread_in_%_of_r²SCAN's_distance": 1.9, "against_ZBL": "all stop the atoms farther apart"}}, {"energy_eV": 100, "distance_Å": {"r²SCAN": 0.91, "LDA": 0.904, "PBE0": 0.911, "ωB97M-V": 0.913, "Hartree–Fock": 0.921, "MP2": 0.915, "CCSD(T)": 0.914, "ZBL": 0.862, "Kr–C": 0.904, "Molière": 0.985}, "formulas'_errors_in_%_of_r²SCAN's_distance": {"ZBL": -5.2, "Kr–C": -0.6, "Molière": 8.3}, "of_the_methods_but_Hartree–Fock": {"spread_in_%_of_r²SCAN's_distance": 1.2, "against_ZBL": "all stop the atoms farther apart"}}, {"energy_eV": 300, "distance_Å": {"r²SCAN": 0.628, "LDA": 0.625, "PBE0": 0.628, "ωB97M-V": 0.629, "Hartree–Fock": 0.631, "MP2": 0.629, "CCSD(T)": 0.629, "ZBL": 0.616, "Kr–C": 0.646, "Molière": 0.694}, "formulas'_errors_in_%_of_r²SCAN's_distance": {"ZBL": -1.9, "Kr–C": 2.8, "Molière": 10.5}, "of_the_methods_but_Hartree–Fock": {"spread_in_%_of_r²SCAN's_distance": 0.5, "against_ZBL": "all stop the atoms farther apart"}}, {"energy_eV": 1000, "distance_Å": {"r²SCAN": 0.4176, "LDA": 0.4165, "PBE0": 0.4175, "ωB97M-V": 0.4178, "Hartree–Fock": 0.4188, "MP2": 0.4178, "CCSD(T)": 0.4179, "ZBL": 0.4007, "Kr–C": 0.418, "Molière": 0.4292}, "formulas'_errors_in_%_of_r²SCAN's_distance": {"ZBL": -4.0, "Kr–C": 0.1, "Molière": 2.8}, "of_the_methods_but_Hartree–Fock": {"spread_in_%_of_r²SCAN's_distance": 0.3, "against_ZBL": "all stop the atoms farther apart"}}, {"energy_eV": 3000, "distance_Å": {"r²SCAN": 0.2555, "LDA": 0.255, "PBE0": 0.2554, "ωB97M-V": 0.2556, "Hartree–Fock": 0.2558, "MP2": 0.2555, "CCSD(T)": 0.2556, "ZBL": 0.252, "Kr–C": 0.2593, "Molière": 0.2563}, "formulas'_errors_in_%_of_r²SCAN's_distance": {"ZBL": -1.4, "Kr–C": 1.5, "Molière": 0.3}, "of_the_methods_but_Hartree–Fock": {"spread_in_%_of_r²SCAN's_distance": 0.2, "against_ZBL": "all stop the atoms farther apart"}}]}, "momentum_transfer_cross_section": {"about": "The classical scattering integral of 1 − cos θ over the impact area, at that energy in the centre-of-mass frame, by our own quadrature. A calculated curve counts only where it's positive, so the pair's attraction is left out. The nuclear stopping is the energy that the moving atom loses to one at rest, integrated over the impact area, and so is that area times half its loss in a head-on collision. It's for the elements' mean masses, and leaves out electronic stopping.", "values": [{"energy_eV": 100, "area_Å²": {"r²SCAN": 3.23, "LDA": 3.19, "PBE0": 3.24, "ωB97M-V": 3.26, "Hartree–Fock": 3.31, "MP2": 3.27, "CCSD(T)": 3.27, "ZBL": 2.86, "Kr–C": 3.16, "Molière": 3.73}, "formulas'_errors_in_%_of_r²SCAN's_area": {"ZBL": -11.3, "Kr–C": -2.3, "Molière": 15.5}, "nuclear_stopping": {"Mg on Ca": {"energy_in_the_laboratory_eV": 161, "eV_Å²": {"r²SCAN": 244.0, "ZBL": 216.0}}, "Ca on Mg": {"energy_in_the_laboratory_eV": 265, "eV_Å²": {"r²SCAN": 402.0, "ZBL": 357.0}}}}, {"energy_eV": 300, "area_Å²": {"r²SCAN": 1.62, "LDA": 1.61, "PBE0": 1.62, "ωB97M-V": 1.63, "Hartree–Fock": 1.65, "MP2": 1.63, "CCSD(T)": 1.63, "ZBL": 1.52, "Kr–C": 1.68, "Molière": 1.97}, "formulas'_errors_in_%_of_r²SCAN's_area": {"ZBL": -6.3, "Kr–C": 3.1, "Molière": 21.5}, "nuclear_stopping": {"Mg on Ca": {"energy_in_the_laboratory_eV": 482, "eV_Å²": {"r²SCAN": 368.0, "ZBL": 345.0}}, "Ca on Mg": {"energy_in_the_laboratory_eV": 795, "eV_Å²": {"r²SCAN": 607.0, "ZBL": 568.0}}}}, {"energy_eV": 1000, "area_Å²": {"r²SCAN": 0.722, "LDA": 0.718, "PBE0": 0.722, "ωB97M-V": 0.723, "Hartree–Fock": 0.726, "MP2": 0.722, "CCSD(T)": 0.723, "ZBL": 0.681, "Kr–C": 0.746, "Molière": 0.825}, "formulas'_errors_in_%_of_r²SCAN's_area": {"ZBL": -5.6, "Kr–C": 3.4, "Molière": 14.2}, "nuclear_stopping": {"Mg on Ca": {"energy_in_the_laboratory_eV": 1606, "eV_Å²": {"r²SCAN": 545.0, "ZBL": 514.0}}, "Ca on Mg": {"energy_in_the_laboratory_eV": 2649, "eV_Å²": {"r²SCAN": 899.0, "ZBL": 848.0}}}}, {"energy_eV": 3000, "area_Å²": {"r²SCAN": 0.305, "LDA": 0.304, "PBE0": 0.305, "ωB97M-V": 0.305, "Hartree–Fock": 0.306, "MP2": 0.305, "CCSD(T)": 0.305, "ZBL": 0.29, "Kr–C": 0.311, "Molière": 0.317}, "formulas'_errors_in_%_of_r²SCAN's_area": {"ZBL": -5.1, "Kr–C": 2.1, "Molière": 3.8}, "nuclear_stopping": {"Mg on Ca": {"energy_in_the_laboratory_eV": 4819, "eV_Å²": {"r²SCAN": 691.0, "ZBL": 656.0}}, "Ca on Mg": {"energy_in_the_laboratory_eV": 7947, "eV_Å²": {"r²SCAN": 1140.0, "ZBL": 1080.0}}}}]}, "electronic_states": {"about": "In r²SCAN. The screening is the energy as a share of the bare nuclei's repulsion. The spin is the excess of electrons with one spin over those with the other, or 2S. Where S² is well over S(S + 1), the determinant mixes several spin states, and its spin needn't be the true ground state's. Other methods' spins are given where their lowest configuration's differs. A dipole is positive if the second atom's end is. The next configuration's energy is over the lowest's, and is given only where one that was run lies within 1 eV. It has to differ in its numbers of σ, π, δ or φ electrons, or of doubly filled orbitals.", "values": [{"distance_Å": 0.125, "screening": 0.431, "electrons": "15 σ, 13 π, 4 δ", "spin": 2, "S²": 2.0, "highest_filled_level_eV": -3.39, "dipole_D": -1.32, "spin_in_other_methods": {"LDA": 0, "PBE0": 0, "ωB97M-V": 0, "MP2": 0, "CCSD(T)": 0}, "next_configuration_eV": 0.05, "starts_tried": 11}, {"distance_Å": 0.15, "screening": 0.377, "electrons": "15 σ, 13 π, 4 δ", "spin": 2, "S²": 2.0, "highest_filled_level_eV": -3.3, "dipole_D": -1.6, "spin_in_other_methods": {"LDA": 0, "ωB97M-V": 0, "MP2": 0, "CCSD(T)": 0}, "next_configuration_eV": 0.18, "starts_tried": 12}, {"distance_Å": 0.2, "screening": 0.29, "electrons": "16 σ, 12 π, 4 δ", "spin": 0, "S²": 0.32, "highest_filled_level_eV": -2.15, "dipole_D": -1.53, "spin_in_other_methods": {"Hartree–Fock": 2, "MP2": 2, "CCSD(T)": 2}, "next_configuration_eV": 0.6, "starts_tried": 8}, {"distance_Å": 0.25, "screening": 0.227, "electrons": "16 σ, 12 π, 4 δ", "spin": 0, "S²": 0.0, "highest_filled_level_eV": -4.65, "dipole_D": 1.97, "starts_tried": 6}, {"distance_Å": 0.3, "screening": 0.184, "electrons": "16 σ, 12 π, 4 δ", "spin": 0, "S²": 0.0, "highest_filled_level_eV": -5.8, "dipole_D": 2.25, "starts_tried": 6}, {"distance_Å": 0.35, "screening": 0.154, "electrons": "16 σ, 12 π, 4 δ", "spin": 0, "S²": 0.0, "highest_filled_level_eV": -5.94, "dipole_D": 2.33, "starts_tried": 7}, {"distance_Å": 0.4, "screening": 0.13, "electrons": "16 σ, 12 π, 4 δ", "spin": 0, "S²": 0.0, "highest_filled_level_eV": -4.86, "dipole_D": 0.15, "spin_in_other_methods": {"Hartree–Fock": 2}, "starts_tried": 12}, {"distance_Å": 0.45, "screening": 0.106, "electrons": "17 σ, 12 π, 3 δ", "spin": 2, "S²": 2.0, "highest_filled_level_eV": -4.49, "dipole_D": -0.37, "starts_tried": 16}, {"distance_Å": 0.5, "screening": 0.0862, "electrons": "17 σ, 12 π, 3 δ", "spin": 2, "S²": 2.0, "highest_filled_level_eV": -3.55, "dipole_D": -0.54, "next_configuration_eV": 0.2, "starts_tried": 21}, {"distance_Å": 0.6, "screening": 0.0597, "electrons": "18 σ, 12 π, 2 δ", "spin": 2, "S²": 2.01, "highest_filled_level_eV": -4.51, "dipole_D": 2.97, "next_configuration_eV": 0.84, "starts_tried": 20}, {"distance_Å": 0.7, "screening": 0.0438, "electrons": "18 σ, 12 π, 2 δ", "spin": 2, "S²": 2.02, "highest_filled_level_eV": -4.26, "dipole_D": 3.35, "next_configuration_eV": 0.73, "starts_tried": 23}, {"distance_Å": 0.8, "screening": 0.0338, "electrons": "18 σ, 12 π, 2 δ", "spin": 0, "S²": 1.0, "highest_filled_level_eV": -3.78, "dipole_D": 3.23, "spin_in_other_methods": {"LDA": 2, "PBE0": 2, "ωB97M-V": 2, "Hartree–Fock": 2, "MP2": 2, "CCSD(T)": 2}, "next_configuration_eV": 0.7, "starts_tried": 17}, {"distance_Å": 0.9, "screening": 0.0269, "electrons": "18 σ, 12 π, 2 δ", "spin": 0, "S²": 1.0, "highest_filled_level_eV": -2.91, "dipole_D": 2.89, "spin_in_other_methods": {"LDA": 2, "PBE0": 2, "ωB97M-V": 2, "Hartree–Fock": 2, "MP2": 2, "CCSD(T)": 2}, "next_configuration_eV": 0.64, "starts_tried": 16}, {"distance_Å": 1.0, "screening": 0.0213, "electrons": "18 σ, 12 π, 2 δ", "spin": 0, "S²": 1.0, "highest_filled_level_eV": -2.24, "dipole_D": 2.62, "spin_in_other_methods": {"LDA": 2, "PBE0": 2, "ωB97M-V": 2, "Hartree–Fock": 2, "MP2": 2, "CCSD(T)": 2}, "next_configuration_eV": 0.12, "starts_tried": 19}, {"distance_Å": 1.1, "screening": 0.0164, "electrons": "18 σ, 13 π, 1 δ", "spin": 2, "S²": 2.08, "highest_filled_level_eV": -2.63, "dipole_D": 4.16, "next_configuration_eV": 0.32, "starts_tried": 22}, {"distance_Å": 1.2, "screening": 0.0124, "electrons": "18 σ, 14 π", "spin": 2, "S²": 2.02, "highest_filled_level_eV": -2.78, "dipole_D": 4.41, "spin_in_other_methods": {"Hartree–Fock": 0}, "next_configuration_eV": 0.36, "starts_tried": 16}, {"distance_Å": 1.3, "screening": 0.00928, "electrons": "18 σ, 14 π", "spin": 2, "S²": 2.03, "highest_filled_level_eV": -2.9, "dipole_D": 4.51, "next_configuration_eV": 0.71, "starts_tried": 16}, {"distance_Å": 1.4, "screening": 0.00706, "electrons": "18 σ, 14 π", "spin": 2, "S²": 2.03, "highest_filled_level_eV": -3.01, "dipole_D": 4.66, "next_configuration_eV": 0.85, "starts_tried": 17}, {"distance_Å": 1.5, "screening": 0.00549, "electrons": "18 σ, 14 π", "spin": 2, "S²": 2.04, "highest_filled_level_eV": -3.1, "dipole_D": 4.81, "next_configuration_eV": 0.88, "starts_tried": 17}, {"distance_Å": 1.6, "screening": 0.00436, "electrons": "18 σ, 14 π", "spin": 2, "S²": 2.05, "highest_filled_level_eV": -3.14, "dipole_D": 4.96, "next_configuration_eV": 0.83, "starts_tried": 18}, {"distance_Å": 1.8, "screening": 0.00295, "electrons": "18 σ, 14 π", "spin": 2, "S²": 2.06, "highest_filled_level_eV": -3.08, "dipole_D": 5.23, "next_configuration_eV": 0.61, "starts_tried": 18}, {"distance_Å": 2.0, "screening": 0.00212, "electrons": "18 σ, 14 π", "spin": 2, "S²": 2.08, "highest_filled_level_eV": -2.89, "dipole_D": 5.52, "spin_in_other_methods": {"Hartree–Fock": 0}, "next_configuration_eV": 0.29, "starts_tried": 17}, {"distance_Å": 2.2, "screening": 0.00156, "electrons": "19 σ, 13 π", "spin": 0, "S²": 1.07, "highest_filled_level_eV": -3.29, "dipole_D": 0.8, "spin_in_other_methods": {"LDA": 2, "PBE0": 2, "ωB97M-V": 2, "MP2": 2, "CCSD(T)": 2}, "next_configuration_eV": 0.05, "starts_tried": 17}, {"distance_Å": 2.4, "screening": 0.00103, "electrons": "19 σ, 13 π", "spin": 2, "S²": 2.03, "highest_filled_level_eV": -3.17, "dipole_D": 1.36, "spin_in_other_methods": {"ωB97M-V": 0, "Hartree–Fock": 0, "CCSD(T)": 0}, "next_configuration_eV": 0.38, "starts_tried": 18}, {"distance_Å": 2.6, "screening": 0.000665, "electrons": "19 σ, 13 π", "spin": 2, "S²": 2.03, "highest_filled_level_eV": -2.95, "dipole_D": 1.66, "spin_in_other_methods": {"LDA": 0, "ωB97M-V": 0, "Hartree–Fock": 0, "MP2": 0, "CCSD(T)": 0}, "next_configuration_eV": 0.28, "starts_tried": 17}, {"distance_Å": 2.8, "screening": 0.000458, "electrons": "19 σ, 13 π", "spin": 2, "S²": 2.04, "highest_filled_level_eV": -2.79, "dipole_D": 1.96, "spin_in_other_methods": {"LDA": 0, "PBE0": 0, "ωB97M-V": 0, "Hartree–Fock": 0, "MP2": 0, "CCSD(T)": 0}, "next_configuration_eV": 0.01, "starts_tried": 16}, {"distance_Å": 3.0, "screening": 0.000179, "electrons": "20 σ, 12 π", "spin": 0, "S²": 0.12, "highest_filled_level_eV": -3.33, "dipole_D": -0.27, "next_configuration_eV": 0.24, "starts_tried": 15}, {"distance_Å": 3.25, "screening": -3.97e-05, "electrons": "20 σ, 12 π", "spin": 0, "S²": 0.04, "highest_filled_level_eV": -3.41, "dipole_D": -0.21, "next_configuration_eV": 0.49, "starts_tried": 13}, {"distance_Å": 3.5, "screening": -0.000154, "electrons": "20 σ, 12 π", "spin": 0, "S²": 0.0, "highest_filled_level_eV": -3.49, "dipole_D": -0.13, "next_configuration_eV": 0.71, "starts_tried": 12}]}, "convergence_with_the_basis": [{"distance_Å": 0.25, "r²SCAN_eV": {"double_zeta": 3168.8, "triple_zeta": 3141.7, "quadruple_zeta": 3139.9}, "triple_over_quadruple_in_%": 0.1}, {"distance_Å": 0.6, "r²SCAN_eV": {"double_zeta": 348.6, "triple_zeta": 344.0, "quadruple_zeta": 343.7}, "triple_over_quadruple_in_%": 0.1}, {"distance_Å": 1.3, "r²SCAN_eV": {"double_zeta": 25.02, "triple_zeta": 24.68, "quadruple_zeta": 24.64}, "triple_over_quadruple_in_%": 0.1}, {"distance_Å": 2.2, "r²SCAN_eV": {"double_zeta": 2.564, "triple_zeta": 2.458, "quadruple_zeta": 2.445}, "triple_over_quadruple_in_%": 0.5}], "against_VASP": {"about": "How close VASP's PAW files can come. These are other runs than those above: r²SCAN without spin and with Fermi smearing of 0.3 eV, for the pair and its atoms, so that both codes treat spin and occupations alike. The values are free energies. VASP had its PBE-made files, a cubic box of 11 Å and the stated cutoff. Its error is against PySCF with all electrons, and includes those of its frozen cores, its overlapping spheres, its cutoff and its box, and that of PySCF's basis. The box's reached 3.5% in tests with Cs, at 3 eV. VASP's error is given as a percentage only where the all-electron repulsion is over 3 eV. A null is a run that didn't converge or finish, as VASP's may not where its spheres overlap far.", "values": [{"distance_Å": 0.7, "all_electrons_eV": 216.6, "VASP_eV": {"Mg and Ca_pv at 400 eV": 77.76, "Mg_pv and Ca_sv at 500 eV": 268.8, "Mg_sv_GW and Ca_sv_GW at 900 eV": 274.6}, "error_in_%": {"Mg and Ca_pv at 400 eV": -64.1, "Mg_pv and Ca_sv at 500 eV": 24.1, "Mg_sv_GW and Ca_sv_GW at 900 eV": 26.8}}, {"distance_Å": 0.8, "all_electrons_eV": 146.5, "VASP_eV": {"Mg and Ca_pv at 400 eV": 54.04, "Mg_pv and Ca_sv at 500 eV": 186.1, "Mg_sv_GW and Ca_sv_GW at 900 eV": 175.4}, "error_in_%": {"Mg and Ca_pv at 400 eV": -63.1, "Mg_pv and Ca_sv at 500 eV": 27.0, "Mg_sv_GW and Ca_sv_GW at 900 eV": 19.7}}, {"distance_Å": 0.9, "all_electrons_eV": 103.5, "VASP_eV": {"Mg and Ca_pv at 400 eV": 39.06, "Mg_pv and Ca_sv at 500 eV": 135.6, "Mg_sv_GW and Ca_sv_GW at 900 eV": 113.8}, "error_in_%": {"Mg and Ca_pv at 400 eV": -62.3, "Mg_pv and Ca_sv at 500 eV": 31.0, "Mg_sv_GW and Ca_sv_GW at 900 eV": 10.0}}, {"distance_Å": 1.0, "all_electrons_eV": 73.49, "VASP_eV": {"Mg and Ca_pv at 400 eV": 29.49, "Mg_pv and Ca_sv at 500 eV": 93.19, "Mg_sv_GW and Ca_sv_GW at 900 eV": 75.75}, "error_in_%": {"Mg and Ca_pv at 400 eV": -59.9, "Mg_pv and Ca_sv at 500 eV": 26.8, "Mg_sv_GW and Ca_sv_GW at 900 eV": 3.1}}, {"distance_Å": 1.1, "all_electrons_eV": 51.38, "VASP_eV": {"Mg and Ca_pv at 400 eV": 23.22, "Mg_pv and Ca_sv at 500 eV": 60.83, "Mg_sv_GW and Ca_sv_GW at 900 eV": 51.62}, "error_in_%": {"Mg and Ca_pv at 400 eV": -54.8, "Mg_pv and Ca_sv at 500 eV": 18.4, "Mg_sv_GW and Ca_sv_GW at 900 eV": 0.5}}, {"distance_Å": 1.2, "all_electrons_eV": 35.57, "VASP_eV": {"Mg and Ca_pv at 400 eV": 18.82, "Mg_pv and Ca_sv at 500 eV": 39.23, "Mg_sv_GW and Ca_sv_GW at 900 eV": 35.56}, "error_in_%": {"Mg and Ca_pv at 400 eV": -47.1, "Mg_pv and Ca_sv at 500 eV": 10.3, "Mg_sv_GW and Ca_sv_GW at 900 eV": 0.0}}, {"distance_Å": 1.3, "all_electrons_eV": 24.77, "VASP_eV": {"Mg and Ca_pv at 400 eV": 15.47, "Mg_pv and Ca_sv at 500 eV": 25.87, "Mg_sv_GW and Ca_sv_GW at 900 eV": 24.75}, "error_in_%": {"Mg and Ca_pv at 400 eV": -37.5, "Mg_pv and Ca_sv at 500 eV": 4.4, "Mg_sv_GW and Ca_sv_GW at 900 eV": -0.1}}, {"distance_Å": 1.4, "all_electrons_eV": 17.57, "VASP_eV": {"Mg and Ca_pv at 400 eV": 12.78, "Mg_pv and Ca_sv at 500 eV": 17.9, "Mg_sv_GW and Ca_sv_GW at 900 eV": 17.55}, "error_in_%": {"Mg and Ca_pv at 400 eV": -27.3, "Mg_pv and Ca_sv at 500 eV": 1.9, "Mg_sv_GW and Ca_sv_GW at 900 eV": -0.1}}, {"distance_Å": 1.5, "all_electrons_eV": 12.78, "VASP_eV": {"Mg and Ca_pv at 400 eV": 10.53, "Mg_pv and Ca_sv at 500 eV": 13.03, "Mg_sv_GW and Ca_sv_GW at 900 eV": 12.78}, "error_in_%": {"Mg and Ca_pv at 400 eV": -17.6, "Mg_pv and Ca_sv at 500 eV": 2.0, "Mg_sv_GW and Ca_sv_GW at 900 eV": 0.0}}, {"distance_Å": 1.6, "all_electrons_eV": 9.556, "VASP_eV": {"Mg and Ca_pv at 400 eV": 8.635, "Mg_pv and Ca_sv at 500 eV": 9.801, "Mg_sv_GW and Ca_sv_GW at 900 eV": 9.563}, "error_in_%": {"Mg and Ca_pv at 400 eV": -9.6, "Mg_pv and Ca_sv at 500 eV": 2.6, "Mg_sv_GW and Ca_sv_GW at 900 eV": 0.1}}, {"distance_Å": 1.8, "all_electrons_eV": 5.711, "VASP_eV": {"Mg and Ca_pv at 400 eV": 5.699, "Mg_pv and Ca_sv at 500 eV": 5.849, "Mg_sv_GW and Ca_sv_GW at 900 eV": 5.719}, "error_in_%": {"Mg and Ca_pv at 400 eV": -0.2, "Mg_pv and Ca_sv at 500 eV": 2.4, "Mg_sv_GW and Ca_sv_GW at 900 eV": 0.1}}, {"distance_Å": 2.0, "all_electrons_eV": 3.548, "VASP_eV": {"Mg and Ca_pv at 400 eV": 3.667, "Mg_pv and Ca_sv at 500 eV": 3.617, "Mg_sv_GW and Ca_sv_GW at 900 eV": 3.558}, "error_in_%": {"Mg and Ca_pv at 400 eV": 3.4, "Mg_pv and Ca_sv at 500 eV": 2.0, "Mg_sv_GW and Ca_sv_GW at 900 eV": 0.3}}]}, "notes_on_the_results": {"doubts": ["At 1.4, 1.5, 1.6, 1.8, 2.4, 2.6, 2.8, 3 Å a coupled-cluster amplitude is over 0.25, so one determinant describes the pair poorly, and MP2 and CCSD(T) are less sure there."]}, "run_times": ["a free atom's levels in PySCF, in r²SCAN and then Hartree–Fock, to choose its frozen core, 2 runs (1 atoms): 2 to 3 s each on 16 vCPUs (AMD EPYC).", "all-electron runs of a free atom in PySCF: a search of its configurations in r²SCAN, and then LDA, PBE0, ωB97M-V, Hartree–Fock, MP2 and CCSD(T), 2 runs (1 atoms): 37 to 51 s each on 16 vCPUs (AMD EPYC).", "all-electron runs of the pair at each distance in PySCF: a search of its configurations in r²SCAN, and then LDA, PBE0, ωB97M-V, Hartree–Fock, MP2 and CCSD(T) (2 atoms): 5,225 s on 16 vCPUs (Intel Xeon).", "a search of the pair's configurations, in all-electron Hartree–Fock in PySCF (2 atoms): 319 s on 16 vCPUs (AMD EPYC).", "all-electron r²SCAN single points without spin in PySCF, of the pair and its atoms (2 atoms): 51 s on 16 vCPUs (AMD EPYC)."]}